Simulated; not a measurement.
{"formula": "V4Ni2N", "space_group": "Fd-3m", "property": "Bader charges", "method": {"name": "r²SCAN, with Bader's analysis of the density", "program": "our DFT code", "known_error": "In our tests on over 100 crystals, our DFT code's and VASP's mean charges of an element differed by 0.01 e in the median, and by about 0.3 e at most, in perchlorates, where our DFT code's match a calculation with all the electrons."}, "notes": ["Sites are numbered by element in the order of the structure's list, and are given only where an element's atoms differ by 0.05 e or more.", "A range is over the atoms of one site, which the magnetic order or its distortion makes unlike.", "A Bader charge is not an oxidation state: in a salt it's usually smaller, and in an alloy it also counts how the atoms share the space.", "Our own script averages the atoms' charges, and gives any maximum of the density on a bond between two like atoms of a non-metal or metalloid to those atoms.", "Electrons between the atoms, as in an electride, count as an atom's unless the density has a maximum there."], "caution": "The crystal's structure or ground state is in some doubt; see the notes after the results.", "values": {"mean_charges_e": {"V": 0.97, "Ni": -1.04, "N": -1.78}, "charges_of_unlike_sites_e": {"V1": 0.81, "V2": {"from": 0.99, "to": 1.05}}, "mean_basin_volumes_Å3": {"V": 10.3, "Ni": 13.8, "N": 9.7}}, "structure": {"origin_choice": 2, "cell": {"a": 10.782}, "sites": [["V", "16c", 0, 0, 0], ["V", "48f", 0.4435, 0.125, 0.125], ["Ni", "32e", 0.2067, 0.2067, 0.2067], ["N", "16d", 0.5, 0.5, 0.5]], "relaxed_in": "r²SCAN", "starting_structure": "a calculated one from the Materials Project"}, "ground_state": {"method": "r²SCAN", "program": "our DFT code", "energy_above_hull_meV_per_atom": 0, "magnetic_order": "antiferromagnetic"}, "notes_on_the_results": {"notes": ["The remaining notes are on the crystal's structure and ground state.", "DFT often gives a metal weak moments that the real one lacks, so this one's may not be real.", "In its magnetic order, a distortion shifts atoms by up to 0.05 Å, which is averaged out in the structure that is given."]}, "run_times": {"this_property": ["Our DFT code, r²SCAN single point with Bader charges (56 atoms, 216 k-points, spin-polarised): 25 min on 16 vCPUs (AMD EPYC)."]}}